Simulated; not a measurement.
{"compound": "Cr(C6H6)(CO)3", "formula": "C9H6CrO3", "g_per_mol": 214.1, "ligands_with_charges_guessed_from_their_bond_lengths": {"C6H6": "c1ccccc1, bound by 6 C", "CO": "[C-]#[O+], bound by 1 C"}, "crystal": "The start is a measured structure (at 100 K, Louis J. Farrugia et al., 2009, doi:10.1021/ja808303j; COD 4103814). As it's used here, it's in P2_1/m and is made of molecules, with 2 C9H6CrO3 in a primitive cell.", "method": "Plane-wave PAW DFT in VASP 6.6.1, at 520 eV, without spin–orbit coupling. rev-vdW-DF2 relaxed the crystal, with its cell and in its starting symmetry unless a mode at Γ proved clearly unstable, and the free molecule. r²SCAN-D4, r²SCAN+rVV10 and, in all but the dearest crystals, PBE0-D4 are single points on those structures. The compound is taken to stay this crystal and to evaporate whole: melting, other crystal forms, the loss of a ligand and decomposition weren't calculated, so a value doesn't show that it can be sublimed. Each molecule is in a cube that keeps it over 9 Å from its images, with a dipole correction. The crystal's k-mesh is 3×3×2 for its energies, in a primitive cell of 6.0×6.5×10.9 Å. PBE0's exact exchange is cut off at 7 Å in both phases. No larger or smaller molecule was tried in the vapour. Every method shares rev-vdW-DF2's harmonic vibrations. The crystal has no thermal expansion or disorder, which overstates the entropy of sublimation and the pressure. The gas is ideal, with one conformer and any mirror image. Above its melting point the real pressure is the liquid's, which is lower. The vibrations come from finite differences, of 0.015 Å in the gas and 0.015 Å in the crystal, in a cell of 152 atoms at one k-point, with Phonopy and no dipole–dipole correction. Imaginary modes count as real, and none as under 8 cm⁻¹. By our own approximation, each group that can turn has a weak further spring, so that its entropy tends to a free rotor's and doesn't grow without limit.", "known_errors": ["In a check against measurements, rev-vdW-DF2 met our marks for enthalpies and temperatures, but missed our mark for changes between like compounds. They're mostly halides, carbonyls, cyclopentadienyls and β-diketonates, with no amide or alkoxide. Some vibrations, single points and gases' shapes were redone after its first scores.", "On 69 measured crystals the enthalpy's mean error was 13% in rev-vdW-DF2, 13% in r²SCAN-D4, 19% in r²SCAN+rVV10 and 11% in PBE0-D4, with biases of +8%, +3%, +17% and +3%. Part of that is the measurements', as two of one compound differ by 13% on average, in the 39 that have several. In rev-vdW-DF2 the change between 92 like pairs was off by 14 kJ/mol (81% of its mean size), with the right sign in 40 of the 53 changes of 10 kJ/mol or more.", "On 29, the kelvins at which a measured pressure is reached were off by 8%, 12%, 8% and 12%, in that order of methods, and the pressures by a mean 1.0, 1.6, 1.0 and 1.7 powers of ten. For the 16 metal-organics, hypothetical packings included, log10 of the calculated pressure over the measured one averaged +1.2, +1.9, +0.1 and +2.4, and 9 M(acac)3's entropies of sublimation were 12 to 20% too high, which r²SCAN+rVV10's high enthalpies offset.", "Hypothetical packings were off by 24% in 25 enthalpies and 15% in 6 temperatures, in rev-vdW-DF2. The worst temperature, ZrBr4's, was off by -44%.", "A second DFT program, our DFT code, repeated 44 early crystals' static energies on the same structures. It differed by a mean 1.5% in r²SCAN+rVV10, but was always lower in rev-vdW-DF2: by 4 to 7% for compounds with carbon, and by up to 18% for halides.", "In small crystals, 680 eV (six tested) or finer grids (five) moved the static energies by 0.6% at most. Another 3 Å on the least vacuum and the mesh's least repeat (eleven) moved them by up to 0.3%, or 2% in SbI3. A larger cell for the vibrations moved six crystals' entropies by up to 1.6%, and their lowest optical modes by up to 7%, but in 39 whose first cell had forces of over 0.04 eV/Å it moved the entropy by up to 6%, and in 17 of those a low mode by 10 to 58%. ", "For a random 30 early molecules of over 35 atoms, a longer search of the gas's shapes, from another seed, gained at most 0.6 kJ/mol (0.3% of the static energy). "], "spin": {"net_unpaired_electrons": "0", "about": "No other spin of the crystal's own molecule was calculated."}, "sublimation": [{"change": "Cr(C6H6)(CO)3, crystal → Cr(C6H6)(CO)3, gas", "static_energy_kJ_per_mol": {"rev-vdW-DF2": 101.2, "r²SCAN-D4": 101.0, "r²SCAN+rVV10": 110.0, "PBE0-D4": 98.4, "range": "11.6 kJ/mol, 11% of their mean size"}, "enthalpy_at_298_K_kJ_per_mol": {"rev-vdW-DF2": 94.9, "r²SCAN-D4": 94.6, "r²SCAN+rVV10": 103.7, "PBE0-D4": 92.1, "range": "11.6 kJ/mol, 12% of their mean size"}, "entropy_at_298_K_and_1_bar_J_per_mol_K": 194, "zero_point_change_kJ_per_mol": -4.1}], "vapour_pressure_over_the_crystal": {"°C": [25, 50, 100, 150], "log10_Pa": {"r²SCAN-D4": [1.9], "r²SCAN+rVV10": [-3.0, -1.6, 0.6, 2.3], "PBE0-D4": [-1.0, 2.2, 3.7]}, "K_at_which_it_is_133_Pa_(1_Torr)": {"rev-vdW-DF2": 382, "r²SCAN-D4": 381, "r²SCAN+rVV10": 418, "PBE0-D4": 371, "range": "47 K, 12% of their mean size"}}, "parts_of_the_first_static_energy_kJ_per_mol": {"parting_the_rigid_molecules_in_rev-vdW-DF2": 104.7, "their_relaxing_in_the_gas_in_rev-vdW-DF2": -3.5, "the_D4_term_of_r²SCAN-D4": 48.7, "the_D4_term_of_PBE0-D4": 83.9}, "in_rev-vdW-DF2": {"mean_bonds_Å": {"measured": {"Cr–C": 2.103}, "relaxed_crystal": {"Cr–C": 2.094}, "gas": {"Cr–C": 2.081}}, "crystal": {"density_g_per_cm3": 1.708, "short_contacts_between_molecules_Å": {"O···H": 2.48, "C···H": 2.78, "O···C": 3.12, "Cr···O": 4.35}, "lowest_optical_modes_at_Γ_cm-1": "32 42 43 52 57 70 73 78 83 90 91 94", "space_group": "P2_1/m", "hall_symbol": "-P 2yb", "cell_Å_and_degrees": [6.0, 10.881, 6.489, 90.0, 100.655, 90.0], "fractional_sites": "Cr 0.3340 0.7500 0.0162; O 0.7010 0.7500 0.3978; O 0.0818 0.9360 0.2247; C 0.5544 0.7500 0.2502; C 0.1810 0.8643 0.1399; C 0.1850 0.8146 0.6917; C 0.3894 0.8802 0.7647; C 0.5919 0.8154 0.8364; H 0.0278 0.8647 0.6389; H 0.3874 0.9805 0.7695; H 0.7481 0.8652 0.8965"}, "gas": {"Cr(C6H6)(CO)3": {"search": "The learned potential OrbMol-v2 relaxed 24 shaken starts, with any groups turned, and no other isomer tried. DFT relaxed the shape that it has in the crystal's start, and the potential's lowest. They ended within 0.3 kJ/mol. One ring was then turned halfway to its next atom and it was relaxed again, which gained under 0.3 kJ/mol, if anything.", "ligand_atoms_at_bonding_distance": "Cr has 9 C", "dipole_D": 5.76, "symmetry_within_0.3_Å": {"symmetry_number": 3}, "lowest_modes_cm-1": "22 80 80 91 115 115 312 328 328 405 415 415", "structure_Å": "Cr 0.004 0.033 -0.005; O -1.827 1.793 -1.609; O 0.104 2.179 2.094; O 2.336 1.355 -1.359; C -1.110 1.112 -0.983; C 0.066 1.347 1.272; C 1.425 0.845 -0.831; C 0.469 -1.495 1.515; C 1.219 -1.772 0.356; C -0.945 -1.346 1.430; C 0.563 -1.903 -0.902; C -1.593 -1.476 0.187; C -0.835 -1.756 -0.986; H 0.975 -1.348 2.469; H 2.305 -1.839 0.412; H -1.518 -1.086 2.320; H 1.149 -2.070 -1.806; H -2.669 -1.316 0.113; H -1.332 -1.809 -1.954"}}}, "run_times": ["r²SCAN single point on a molecule, to choose its spin, in VASP (19 atoms): 58 s on 16 vCPUs (AMD EPYC).", "rev-vdW-DF2 relaxation of a crystal and its cell in VASP (38 atoms): 443 s on 16 vCPUs (AMD EPYC).", "rev-vdW-DF2 force constants of a crystal by finite differences in VASP (152 atoms): 7,051 s on 16 vCPUs (AMD EPYC).", "phonons and free energies from the force constants, in Phonopy (38 atoms): 4 s on 4 vCPUs (AMD EPYC).", "single points on a crystal, up to r²SCAN+rVV10, in VASP (38 atoms): 342 s on 16 vCPUs (AMD EPYC).", "single points on a crystal, up to PBE0, in VASP (38 atoms): 4,155 s on 16 vCPUs (AMD EPYC).", "rev-vdW-DF2 single point on a molecule in its crystal's shape, in VASP (19 atoms): 117 s on 16 vCPUs (AMD EPYC).", "a search of a molecule's shapes, with the learned potential OrbMol-v2 (19 atoms): 39 s on 8 vCPUs (AMD EPYC).", "rev-vdW-DF2 relaxation of a molecule in VASP, 3 runs (19 atoms): 384 to 751 s each on 16 vCPUs (AMD EPYC).", "rev-vdW-DF2 force constants of a molecule by finite differences in VASP (19 atoms): 1,049 s on 16 vCPUs (AMD EPYC).", "single points on a molecule, up to r²SCAN+rVV10, in VASP (19 atoms): 433 s on 16 vCPUs (AMD EPYC).", "single points on a molecule, up to PBE0, in VASP (19 atoms): 167 s on 16 vCPUs (AMD EPYC)."]}